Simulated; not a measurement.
{"material": "amorphous Si₅₅Ca₃₇Ti₈ oxide", "family": "silicate glasses and oxynitrides", "design": {"base": "Si", "second": "Ca", "second_percent": 37, "third": "Ti", "third_percent": 8, "fourth": null, "fourth_percent": 0, "nitrogen": 0}, "nominal_atomic_percent": {"Ca": 14.07, "O": 61.98, "Si": 20.91, "Ti": 3.04}, "method": "One cell of this glass, which learned potentials quenched from the melt and DFT then relaxed. One cell's values scatter about the glass's. Springs kept the hot anions from pairing. So fast a quench leaves more disorder than a real glass has, and the composition may really crystallise or unmix. VASP then calculated the cells in r²SCAN+rVV10 at one k-point, without spin. A cell counts as relaxed if no force is over 0.15 eV/Å. A learned potential proposes how the ions follow a strain or a field, and directions in which it slides are pinned. That can leave one cell's modulus a fifth too high. The moduli are Voigt's averages, an upper bound. Neighbours are counted within 1.32 times the cation's usual distance to its three nearest anions, and their means are over the cations. The mean bond length averages each kind of bond's median. The formation energy is from the elements' crystals and molecules, whose runs had their own cutoff and k-meshes, with no correction. The electrons' responses are plain r²SCAN's. The spectrum is of independent electrons on a finer mesh, with the empty bands raised by HSE06's shift. Tauc's line is fitted where α is 30,000 to 100,000 per cm, and no gap is given where it ends well below the cells' lowest transitions. The index is at 633 nm, from ε∞ in a finite field, with that spectrum's dispersion.", "check_against_measurements": {"summary": "Against measurements on dense films and bulk glasses of oxides and oxynitrides, this method's mean error, and its root-mean-square error in a change, were: density 1% low and 5% (45 cases); Young's modulus 18% low and 21% (29 cases); index 1% high and 3% (34 cases); dielectric constant κ 3% low and 37% (76 cases); Tauc gap 13% low and 23% (31 cases, and 1 with no value). Over amorphous materials of all sorts, they were 1% high and 2% for 50 bond lengths, and 1% high and 13% for 53 coordination numbers. No formation energy or thermal conductivity was compared.", "properties": {"density": {"bar": "met", "least_change_taken_as_resolved": "12%"}, "Young's modulus": {"bar": "missed, with an error in a change of 21% (23% among films), against a bar of 11% and 64% for predicting no change", "least_change_taken_as_resolved": "26%"}, "refractive index": {"bar": "missed, with an error in a change of 4.1% among films, against a bar of 3.5% and 19% for predicting no change", "least_change_taken_as_resolved": "7%"}, "dielectric constant κ": {"bar": "missed, with an error in a change of 37% (45% among films), against a bar of 15% and 90% for predicting no change", "least_change_taken_as_resolved": "57%"}, "Tauc gap": {"bar": "missed, with an error in a change of 23%, against a bar of 9% and 39% for predicting no change", "least_change_taken_as_resolved": "26%"}, "mean bond length": {"bar": "missed, with an error in a change of 2.7% among films, against a bar of 2% and 22% for predicting no change", "least_change_taken_as_resolved": "4%"}, "mean coordination number": {"bar": "missed, with an error in a change of 13% (15% among films), against a bar of 10% and 69% for predicting no change", "least_change_taken_as_resolved": "17%"}}}, "atoms_in_the_cell": {"Ca": 14, "O": 62, "Si": 21, "Ti": 3}, "density_g_per_cm3": 2.84, "youngs_modulus_gpa": 74.1, "mean_coordination": 5.0, "mean_bond_length_angstrom": 2.037, "formation_energy_ev_per_atom": -3.183, "static_dielectric_constant": 8.546, "refractive_index": 1.666, "tauc_gap_ev": 4.122, "bulk_modulus_gpa": 52.204, "shear_modulus_gpa": 29.325, "electronic_dielectric_constant": 2.723, "hse06_gap_between_levels_at_gamma_ev": 4.448, "failures": [], "structure_from_the_learned_potential": {"cubic_cell_side_angstrom": 11.084, "positions_angstrom": {"Ca": [[0.953, 8.999, 2.988], [10.999, 4.304, 1.345], [6.58, 6.279, 6.168], [1.434, 4.62, 9.053], [4.587, 6.953, 9.301], [7.803, 4.572, 9.485], [8.968, 1.23, 6.522], [5.392, 1.627, 0.836], [2.615, 10.673, 0.079], [4.494, 3.02, 7.739], [2.503, 1.098, 3.128], [10.728, 9.735, 9.796], [9.487, 6.467, 3.958], [3.788, 8.876, 5.228]], "O": [[9.771, 10.653, 7.912], [10.237, 3.849, 3.776], [0.518, 7.418, 4.597], [10.408, 10.406, 5.442], [6.831, 6.725, 8.337], [0.164, 8.183, 7.136], [3.976, 4.801, 5.791], [1.856, 10.477, 4.598], [5.673, 3.623, 3.829], [10.138, 2.099, 2.077], [1.712, 3.868, 0.06], [3.573, 2.445, 4.649], [5.792, 1.763, 5.732], [0.815, 0.066, 1.806], [6.527, 8.678, 9.936], [4.219, 7.228, 6.859], [8.946, 8.445, 8.669], [4.258, 6.67, 1.091], [1.255, 8.877, 0.209], [9.636, 3.446, 10.8], [7.538, 5.461, 4.269], [7.194, 0.192, 10.397], [4.31, 3.921, 1.0], [8.31, 6.691, 10.491], [3.13, 8.4, 2.94], [0.515, 1.654, 4.625], [3.35, 5.789, 3.4], [9.274, 10.785, 2.014], [10.277, 5.853, 6.097], [9.479, 8.582, 0.712], [1.378, 4.152, 5.048], [10.972, 6.697, 10.727], [3.639, 5.057, 8.264], [7.933, 3.451, 2.487], [4.68, 10.492, 6.418], [1.774, 6.164, 6.746], [1.493, 11.037, 9.356], [2.205, 3.425, 2.568], [6.726, 0.63, 7.786], [3.134, 1.667, 0.89], [8.604, 1.917, 8.981], [7.27, 10.677, 5.559], [5.763, 5.378, 10.433], [8.513, 8.595, 3.191], [5.126, 1.113, 3.06], [8.068, 4.526, 7.107], [10.284, 4.854, 8.527], [10.313, 3.257, 6.354], [4.856, 10.485, 0.041], [2.371, 6.776, 9.949], [1.118, 0.693, 6.894], [6.081, 2.479, 9.589], [8.692, 1.755, 4.419], [0.108, 2.161, 8.912], [7.04, 9.589, 1.258], [2.6, 2.303, 8.398], [8.461, 8.13, 5.903], [5.963, 8.182, 4.734], [1.685, 6.695, 1.541], [9.589, 6.086, 1.743], [10.198, 0.794, 10.901], [6.304, 5.336, 1.937]], "Si": [[0.469, 6.924, 6.123], [1.402, 7.291, 11.081], [9.561, 6.945, 0.416], [1.407, 1.24, 8.409], [10.456, 0.648, 1.442], [8.537, 9.38, 1.791], [5.167, 5.328, 0.802], [3.158, 6.939, 2.286], [3.385, 5.863, 6.886], [6.885, 4.515, 3.186], [2.795, 3.249, 1.039], [9.949, 2.156, 9.943], [0.714, 0.167, 5.436], [5.142, 2.145, 4.266], [0.092, 3.199, 4.981], [9.665, 4.659, 7.094], [7.691, 7.67, 9.271], [7.094, 1.306, 9.208], [6.333, 9.96, 10.919], [5.994, 0.235, 6.36], [9.128, 2.672, 3.252]], "Ti": [[2.994, 4.211, 4.256], [7.44, 9.029, 4.724], [9.737, 9.204, 6.948]]}}, "structure_relaxed_by_dft": {"cubic_cell_side_angstrom": 11.016, "positions_angstrom": {"Ca": [[0.916, 8.942, 2.941], [10.98, 4.301, 1.371], [6.465, 6.225, 6.094], [1.396, 4.594, 8.977], [4.553, 6.951, 9.236], [7.771, 4.506, 9.436], [8.862, 1.29, 6.495], [5.399, 1.627, 0.882], [2.602, 10.593, 0.093], [4.54, 3.042, 7.801], [2.521, 1.076, 3.12], [10.672, 9.669, 9.692], [9.409, 6.426, 3.938], [3.746, 8.845, 5.154]], "O": [[9.67, 10.628, 7.849], [10.153, 3.845, 3.753], [0.512, 7.366, 4.561], [10.311, 10.337, 5.374], [6.778, 6.682, 8.232], [0.143, 8.159, 7.093], [3.99, 4.791, 5.758], [1.837, 10.394, 4.561], [5.585, 3.601, 3.752], [10.091, 2.089, 2.067], [1.716, 3.837, 0.033], [3.55, 2.417, 4.647], [5.799, 1.778, 5.729], [0.85, 0.077, 1.802], [6.474, 8.594, 9.893], [4.16, 7.22, 6.801], [8.878, 8.41, 8.61], [4.242, 6.664, 1.029], [1.201, 8.818, 0.247], [9.599, 3.439, 10.774], [7.484, 5.392, 4.252], [7.215, 0.139, 10.375], [4.305, 3.913, 0.985], [8.244, 6.613, 10.399], [3.105, 8.391, 2.864], [0.521, 1.65, 4.562], [3.391, 5.786, 3.373], [9.247, 10.695, 2.002], [10.172, 5.824, 6.07], [9.401, 8.508, 0.674], [1.393, 4.156, 4.995], [10.9, 6.614, 10.646], [3.618, 5.044, 8.229], [7.849, 3.4, 2.434], [4.612, 10.452, 6.376], [1.729, 6.101, 6.728], [1.503, 10.965, 9.288], [2.203, 3.415, 2.552], [6.625, 0.638, 7.809], [3.154, 1.651, 0.896], [8.565, 1.912, 8.947], [7.238, 10.598, 5.604], [5.736, 5.34, 10.314], [8.504, 8.512, 3.184], [5.115, 1.043, 3.094], [7.975, 4.399, 7.044], [10.155, 4.822, 8.495], [10.275, 3.235, 6.319], [4.832, 10.432, 0.05], [2.349, 6.777, 9.848], [1.077, 0.7, 6.84], [6.08, 2.451, 9.658], [8.606, 1.738, 4.381], [0.141, 2.183, 8.858], [6.977, 9.49, 1.303], [2.624, 2.297, 8.314], [8.384, 8.049, 5.853], [5.912, 8.138, 4.674], [1.682, 6.612, 1.518], [9.511, 6.029, 1.738], [10.166, 0.786, 10.825], [6.28, 5.352, 1.906]], "Si": [[0.442, 6.886, 6.095], [1.383, 7.24, 11.004], [9.488, 6.868, 0.396], [1.424, 1.241, 8.342], [10.419, 0.642, 1.432], [8.497, 9.295, 1.787], [5.153, 5.316, 0.758], [3.158, 6.914, 2.245], [3.351, 5.839, 6.849], [6.825, 4.486, 3.139], [2.799, 3.231, 1.022], [9.921, 2.164, 9.894], [0.69, 0.166, 5.382], [5.119, 2.117, 4.268], [0.11, 3.194, 4.936], [9.568, 4.61, 7.046], [7.633, 7.604, 9.19], [7.077, 1.28, 9.219], [6.297, 9.871, 10.885], [5.944, 0.24, 6.362], [9.06, 2.657, 3.219]], "Ti": [[3.021, 4.193, 4.219], [7.391, 8.984, 4.691], [9.634, 9.174, 6.883]]}}, "run_times": ["melt and quench on the learned potential PET-MAD-S 1.6 (with VASP's single points, to correct its pressure), 6 runs (97 to 100 atoms): 8,106 to 11,166 s each on 4 vCPUs (AMD EPYC).", "r²SCAN+rVV10 relaxation in VASP, 6 runs (97 to 100 atoms): 982 to 2,133 s each on 16 vCPUs (AMD EPYC, Intel Xeon).", "r²SCAN response to a field in VASP, 4 runs (100 atoms): 1,685 to 3,019 s each on 16 vCPUs (AMD EPYC).", "r²SCAN response to a field in VASP (again, by damped steps, as the Born charges had missed their sum rule) (100 atoms): 2,146 s on 16 vCPUs (AMD EPYC).", "r²SCAN+rVV10 force constants in VASP, 4 runs (100 atoms): 507 to 1,466 s each on 16 vCPUs (AMD EPYC, Intel Xeon).", "r²SCAN+rVV10 elastic constants in VASP, 5 runs (100 atoms): 926 to 2,745 s each on 16 vCPUs (AMD EPYC, Intel Xeon).", "HSE06 levels in VASP, 4 runs (100 atoms): 237 to 307 s each on 16 vCPUs (AMD EPYC).", "r²SCAN optical spectrum in VASP, 4 runs (100 atoms): 692 to 1,060 s each on 16 vCPUs (AMD EPYC).", "r²SCAN+rVV10 elastic constants in VASP, with no result: 1,013 s on 16 vCPUs (AMD EPYC)."]}